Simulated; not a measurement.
{"formula": "Lu2Pd2Pb", "space_group": "P4/mbm", "property": "electric field gradients and quadrupole couplings", "method": {"name": "r²SCAN", "program": "our DFT code", "known_error": "In our tests on 74 crystals, 83 quadrupole couplings of various elements lay typically 10% from the measured ones, and within 25% four times in five, though small ones can be far off."}, "notes": ["The gradients are for atoms at rest. Vzz is the tensor's principal value of largest size. A coupling is the size of eQVzz/h, for the isotope's tabulated quadrupole moment Q (Stone, IAEA, INDC(NDS)-0833, 2021).", "Spin–orbit coupling is left out, which can move the gradients at and beside Lu and Pb. In our tests it moved some heavy elements' by next to nothing, and Bi's in Bi₂Se₃ by over half.", "The gradient at Pd is what is left of large parts that cancel. In our repeats of gradients over 0.3 × 10²¹ V/m² that passed our other checks, our DFT code's and VASP's sizes differed by over a quarter at 3 of 36 sites of Pd and 12 of 55 of Pt.", "We haven't compared a gradient at Pb with measurement, so the known error doesn't cover it."], "caution": "Some of these results are doubtful; see the notes after them.", "values": {"sites": {"Lu": {"Vzz_1e21_V_per_m2": 16.2, "asymmetry": 0.48, "Vzz_axis": "at right angles to c", "isotope": "175Lu", "quadrupole_coupling_size_MHz": 1371, "highest_NQR_line_MHz": 287}, "Pd": {"Vzz_1e21_V_per_m2": 10.3, "asymmetry": 0.54, "isotope": "105Pd", "quadrupole_coupling_size_MHz": 164, "highest_NQR_line_MHz": 46.7}, "Pb": {"Vzz_1e21_V_per_m2": 20.1, "asymmetry": 0.0}}}, "structure": {"cell": {"a": 7.763, "c": 3.531}, "sites": [["Lu", "4g", 0.169, 0.669, 0], ["Pd", "4h", 0.3736, 0.8736, 0.5], ["Pb", "2b", 0, 0, 0.5]], "relaxed_in": "r²SCAN", "starting_structure": "a measured one from the Crystallography Open Database"}, "ground_state": {"method": "r²SCAN", "program": "our DFT code", "energy_above_hull_meV_per_atom": 0, "magnetic_order": "none"}, "notes_on_the_results": {"notes": ["At Pd and Pb, a coarser mesh of k-points may change the gradient by up to a quarter, or by 0.04 × 10²¹ V/m² where it is small."]}, "run_times": {"this_property": ["Our DFT code, r²SCAN single point with electric field gradients (10 atoms, 1,944 k-points): 30 s on 16 vCPUs (AMD EPYC).", "Our DFT code, r²SCAN single point with electric field gradients (10 atoms, 882 k-points): 61 s on 4 vCPUs (AMD EPYC).", "Together these used 12 vCPU-minutes."]}}